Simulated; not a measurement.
{"formula": "Ag2NiBr6", "space_group": "P2_1/c", "property": "electric field gradients and quadrupole couplings", "method": {"name": "r²SCAN+U+rVV10 (U = 2.4 eV on Ni)", "program": "our DFT code", "known_error": "In our tests on 74 crystals, none a known magnet or with a U, 83 quadrupole couplings lay typically 10% from the measured ones, but small ones can be far off, and in four salts with nearly degenerate d orbitals Fe's Mössbauer splittings were mostly 1.6 to 3 times too large."}, "notes": ["The gradients are for atoms at rest. Vzz is the tensor's principal value of largest size. A coupling is the size of eQVzz/h, for the isotope's tabulated quadrupole moment Q (Stone, IAEA, INDC(NDS)-0833, 2021). A site's number counts its element's sites in the structure's order.", "The gradient at Ni is less sure than the known error says. In our repeats of gradients over 0.3 × 10²¹ V/m² that passed our other checks, our DFT code's and VASP's sizes differed by over a quarter at 17 of 48 sites of Ni and 12 of 44 of Ir, against 4% of all others.", "The gradients are those of the magnetic state, whose order, uneven filling of the orbitals or slight distortion can give a site a gradient or an asymmetry that the structure's symmetry forbids. Where it makes a site's atoms differ, the largest is given. An NQR line leaves out the hyperfine field of that order, which would split it.", "The remaining notes are on the crystal's structure and ground state.", "r²SCAN+U+rVV10 can choose the wrong magnetic order, or give one to a crystal that really has none."], "caution": "Some of these results are doubtful; see the notes after them.", "values": {"sites": {"Ag": {"Vzz_1e21_V_per_m2": -5.1, "asymmetry": 0.14}, "Ni": {"Vzz_1e21_V_per_m2": 7.16, "asymmetry": 0.08, "isotope": "61Ni", "quadrupole_coupling_size_MHz": 28.0, "highest_NQR_line_MHz": 14.0}, "Br1": {"Vzz_1e21_V_per_m2": -33.1, "asymmetry": 0.76, "Vzz_axis": "at 85° to its shortest bond (to Ni)", "isotope": "79Br", "quadrupole_coupling_size_MHz": 247, "highest_NQR_line_MHz": 135}, "Br2": {"Vzz_1e21_V_per_m2": 18.9, "asymmetry": 0.98, "isotope": "79Br", "quadrupole_coupling_size_MHz": 141, "highest_NQR_line_MHz": 80.8}, "Br3": {"Vzz_1e21_V_per_m2": 37.7, "asymmetry": 0.93, "Vzz_axis": "at 26° to its shortest bond (to Ag)", "isotope": "79Br", "quadrupole_coupling_size_MHz": 281, "highest_NQR_line_MHz": 160}}}, "structure": {"cell": {"a": 6.555, "b": 6.197, "c": 12.795, "beta": 115.51}, "sites": [["Ag", "4e", 0.3288, -0.0099, 0.8289], ["Ni", "2a", 0, 0, 0], ["Br", "4e", 0.023, 0.743, 0.35], ["Br", "4e", 0.2912, 0.2409, 0.9868], ["Br", "4e", 0.3401, 0.7277, 0.6671]], "relaxed_in": "r²SCAN+U+rVV10 (U = 2.4 eV on Ni)", "starting_structure": "a calculated one from the Alexandria database"}, "ground_state": {"method": "r²SCAN+U+rVV10", "program": "our DFT code", "energy_above_hull_meV_per_atom": 46, "magnetic_order": "antiferromagnetic"}, "notes_on_the_results": {"notes": ["By Löwdin's projections, Br1's p orbital along the axis of Vzz holds 1.97 electrons, and the two across it 1.73 each on average; Br2's p orbital along the axis of Vzz holds 1.70 electrons, and the two across it 1.86 each on average; Br3's p orbital along the axis of Vzz holds 1.61 electrons, and the two across it 1.90 each on average. These counts move charge from anions to cations, so they compare only between sites with like neighbours, and to about 0.03 electron. In our tests such counts followed large changes of a gradient, but not always those of about 10%.", "At Ag and Ni, a coarser mesh of k-points may change the gradient by up to a quarter, or by 0.04 × 10²¹ V/m² where it is small.", "Where the asymmetry is near 1, Vzz's sign and axis say little.", "The remaining notes are on the crystal's structure and ground state.", "The electrons with a U may settle in several states, and this is the lowest that a search found in this cell.", "The crystal comes out as a metal with its U, which suits insulators: a U favours moments, and an order of charges or orbitals that would open a gap can be missed."]}, "run_times": {"this_property": ["Our DFT code, r²SCAN+U+rVV10 single point with electric field gradients, 2 runs (18 atoms, spin-polarised): 4.1 min (192 k-points) and 7.3 min (392 k-points) on 16 vCPUs (Intel Xeon).", "Our DFT code, r²SCAN+U+rVV10 single point (18 atoms, 224 k-points, spin-polarised): 5.4 min on 16 vCPUs (Intel Xeon).", "Together these used 4.5 vCPU-hours."]}}